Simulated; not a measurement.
{"film": "amorphous In–Ga–Zn oxide (In:Ga:Zn = 1:3:2)", "defect": "one N in place of an O", "series": "N atoms in place of O in amorphous In–Ga–Zn oxide (In:Ga:Zn = 1:3:2), from site to site", "method": "Plane-wave PAW DFT in our DFT code, at the one k-point (¼, ¼, ¼) and at the film's own fixed lattice. r²SCAN found the structures, with the middle of a smooth cutoff at 330 eV in the searches and then at 540 eV. HSE06, DD-PBE0 and HISS are single points at those structures, at 510 eV. DD-PBE0 has 1/ε∞ = 0.294 of exact exchange, by the film's calculated ε∞, and HISS is a double range-separated hybrid. An even number of electrons was relaxed without spin, and then tested for a lower magnetic state in r²SCAN, but not in the hybrids. \"HSE06, relaxed\" is no single point, but has each structure converged again in HSE06. At each charge DFT relaxed starting structures about the site. Where a first round of those gave a form of the wanted sort, with an even number of electrons, a learned potential proposed more. The lowest form of that sort was taken, which needn't be the lowest in the cell. Where hops were searched, it then settled, step by step, into any lower minimum that it reaches with its charge kept, either over less than 0.2 eV or, if that minimum is no hop away, by a way no higher than its lowest hop. The film wasn't annealed about it. At −1 it's the ion N³⁻ at the chosen O's site, or within 2.5 Å of it. At 0 that N has one hole, and at +1 it's bonded to a neighbouring O, wherever the two then lie. A lone N with two holes, or one that is bonded to several O, wasn't searched. A single hole counts as trapped if two atoms have at least 0.45 of its spin in r²SCAN, by Hirshfeld's moments. r²SCAN tends to spread a hole, and to distort the film too little about it. It may find none where a hybrid would, and the hybrids' single points may bind one too weakly. That, or a missed form, would make the correlation energy U too low. A formation energy has the Fermi level at the same method's conduction edge, counts N from ½N₂ and O from ½O₂ at rest, and has Kumagai and Oba's correction for a charge's images. A level (q/q′) is the Fermi level at which those charges' lowest forms tie. Unless they say otherwise, levels are counted from the same method's conduction edge in the perfect cell, with its atoms at rest, so a positive one is in the band. The valence edge is that cell's highest filled level, and a level under it means that the holes would rather be in the band. Two charges' forms may lie at different places, and what is calculated from both then includes the energy of that move. The edges are from a 2×2×2 mesh through Γ. Electrons that spread over more than a quarter of the atoms are the band's, and give no value. Atoms' charges and spins, lengths and harmonic wavenumbers are r²SCAN's, the last with all but the defect's own atoms held. A free energy adds the ideal gases, those atoms' modes and an O₂'s spin states, less the chosen O's three modes for each O of the film that those atoms include or replace, and no other change in the film's vibrations or edges. To see whether the glass itself had relaxed, each of r²SCAN's forms was undone and relaxed, which can miss a gain. A form one hop away wasn't, and may include one. It's the end of a hop that was recorded, and others may end lower. In, Ga and Zn count as bonded to O, F or N within 2.65, 2.35 and 2.5 Å, and to Cl within 0.35 more. Two anions are bonded within 2.1 Å, or 2.3 with Cl. A metal's count of O leaves out an added O₂. Its bond to O is broken or made if it passes that length by 0.15 Å on both sides. Coordinates are in Å from the middle of the defect's anions, or from the O that has most of a lone hole, as are a form's distances to the chosen site and to other forms. The film's change leaves out any atom that is added or taken out, with its bonds.", "film's_making": "The film is modelled by 8 cubic, periodic and stoichiometric cells of 168 atoms, with no surface and no hydrogen of their own. A learned potential cooled each from a melt, at 10 K/ps from 1,900 to 700 K, at no pressure. r²SCAN relaxed the cells to zero pressure, though a cube keeps a shear stress of about 1 GPa, and aged them: it put a vacancy (neutral, and +2) or a proton at each O, or a hydride beside each metal atom, relaxed, undid that and relaxed again, and kept any form that was over 0.04 eV lower with no O–O or metal–metal bond. A wider search can still find lower ones. A sputtered or ALD film isn't made so, and its structure may differ.", "known_errors": "At 30 sites of ten such defects in three compositions, r²SCAN's search was repeated with up to twice the starts and other random shakes. Of their 55 forms, 51 kept their energy within 0.05 eV. The other four differed by 0.3 to 0.5 eV (20 to 35% of r²SCAN's mean gap), two each way, so a search can miss a lower form. In cells four times as large, relaxed again in r²SCAN at the lower cutoff and with no new search, 55 formation energies moved by 0.13 eV, and 39 levels by 0.12 (root mean squares; both about 9% of that gap). Those of charged added O, of two holes and of two trapped electrons moved by up to 0.5. At the same structures, 16 r²SCAN levels differed in VASP by 0.04 eV, and 47 formation energies by 0.08 (root mean squares; 3 and 6% of that gap). From each method's conduction edge, 27 two-electron levels of added O, and of N, F or Cl in an O's place, lay on average 0.60 eV higher in r²SCAN than in the RPA with G₀W₀'s edge, and 0.42 higher in HSE06 (20 and 14% of G₀W₀'s gap). DD-PBE0's and HISS's differed from the RPA's by 2 and 4% of it (root mean squares).", "lab_check": "No energy or level of this defect in an amorphous film was compared with a measurement, so those and their trends with composition are unchecked. In crystals, the enthalpies of making Zn₃N₂, GaN and InN from their metals' oxides and N₂, with O₂ given off, were compared with measured ones, at 298 K and with r²SCAN's harmonic modes. HSE06's were 8% too low (0.39 eV for each N; a root mean square), which misses our bar of 0.2 eV, DD-PBE0's 8%, r²SCAN's 6% and HISS's 3%. HSE06's changes between metals were off by 22% of the measured changes, within our bar of 50%. In crystalline ZnO, the (0/−1) level's depth under the conduction edge was compared with a measured optical threshold. HSE06's was 45% too shallow (0.95 eV), which misses our bar of 0.3 eV, r²SCAN's 72%, DD-PBE0's 30% and HISS's 27%, though a threshold can overstate a level's depth. There HSE06 puts most of the neutral form's hole on N, as is observed. The level's change between oxides is unchecked. HSE06's gap of amorphous InGaZnO₄ is 21% under measured ones, and DD-PBE0's and HISS's are 8 to 9% over.", "cell": {"atoms": "In12 Ga36 Zn24 O96", "side_Å": 12.82, "film's_density_g/cm³": 5.48}, "site": "cell 1, site 145 (Ga2Zn), an O that was chosen at random, apart from its cell's others", "that_O_in_the_perfect_film": {"its_metals_(and_how_many_O_each_has)": "Ga at 1.82 Å (4 O), Ga at 1.88 Å (4 O), Zn at 1.94 Å (4 O)", "Bader_charge_e": -1.31, "electron's_potential_energy_over_the_mean_at_O_eV": -0.2, "atoms_within_3.5_Å_of_it_xyz": "O 0.00 0.00 0.00; Ga 1.64 -0.39 0.68; Ga -1.20 0.41 1.38; Zn -1.09 -0.95 -1.30; O -2.32 1.20 0.13; O 1.28 -0.19 2.47; O -1.62 -1.29 2.01; O 2.84 0.77 0.00; O 2.34 -2.05 0.34; Ga -1.54 2.72 -0.63; O -0.54 -2.95 -1.26; O 0.16 3.00 -1.28; O -1.19 -0.33 -3.11; O -1.15 1.54 2.79; In 2.09 2.67 -0.34; O -2.82 -1.82 -0.65"}, "cell's_gap_eV": {"r²SCAN": 1.62, "HSE06": 2.77, "DD-PBE0": 3.9, "HISS": 3.68, "HSE06, relaxed": 2.83}, "calculated_static_permittivity_in_the_correction": 11.3, "charges": [{"charge": "+1", "starting_structures": "33, of which 2 shared their charge with a band, or had no bond to hold it", "it_is": "N bonded to an O", "bonds": ["O–N at 1.510 Å"], "its_anions": [{"atom": "O", "its_metals_(and_how_many_O_each_has)": "Ga at 1.93 Å (4 O), In at 2.25 Å (6 O)", "Bader_charge_e": -0.88}, {"atom": "N", "its_metals_(and_how_many_O_each_has)": "Ga at 1.91 Å (3 O), Ga at 1.96 Å (3 O), Zn at 1.99 Å (3 O)", "Bader_charge_e": -0.91}], "from_the_chosen_site_Å": 1.01, "film's_change": {"furthest_move": "O by 1.52 Å", "move_over_0.5_Å": "1 O and 1 Ga", "bonds_broken": "1 Ga–O", "bonds_made": "1 Ga–O"}, "atoms_within_3.5_Å_xyz": "O 0.07 0.68 -0.32; N -0.07 -0.68 0.32; Ga -1.62 1.59 -0.13; Ga 1.62 -1.26 1.00; Ga -1.29 -0.52 1.84; Zn -1.10 -1.86 -0.90; O -2.54 0.23 0.69; In 2.02 1.74 0.03; O 2.87 -0.15 0.32; O -1.17 -1.28 -2.74; O 1.32 -1.12 2.82; O -1.48 2.81 1.25; O -2.38 1.84 -1.75", "its_own_atoms'_wavenumbers_cm⁻¹": [817, 723, 553, 523, 351, 262], "formation_energy_eV": {"r²SCAN": 5.71, "HSE06": 5.95, "DD-PBE0": 6.52, "HISS": 6.72, "HSE06, relaxed": 5.98}, "of_which_the_images'_correction_in_r²SCAN_eV": 0.12, "to_add_for_a_free_energy_eV": {"against": "1 bar of N₂ and 0.2 bar of O₂", "100 °C": -0.06}}, {"charge": "0", "starting_structures": "7, of which 1 shared their charge with a band, or had no bond to hold it", "its_anions": [{"atom": "N", "its_metals_(and_how_many_O_each_has)": "Ga at 1.87 Å (3 O), Zn at 1.91 Å (3 O), Ga at 1.91 Å (3 O)", "Bader_charge_e": -1.17, "spin": 0.76}], "atoms_with_at_least_0.1_of_the_hole's_spin": [{"atom": "N", "its_metals_(and_how_many_O_each_has)": "Ga at 1.87 Å (3 O), Zn at 1.91 Å (3 O), Ga at 1.91 Å (3 O)", "Bader_charge_e": -1.17, "spin": 0.76, "is_the_defect's_own_atom": true}], "from_the_chosen_site_Å": 0.16, "film's_change": {"furthest_move": "O by 0.09 Å"}, "atoms_within_3.5_Å_xyz": "N 0.00 0.00 0.00; Ga 1.72 -0.25 0.68; Zn -1.04 -0.83 -1.37; Ga -1.20 0.59 1.36; O -2.32 1.41 0.13; O -1.59 -1.14 1.98; O 1.36 -0.03 2.48; O 2.91 0.93 0.00; O 2.45 -1.90 0.38; O -0.52 -2.84 -1.33; O -2.77 -1.68 -0.70; Ga -1.52 2.90 -0.64; O 0.21 3.12 -1.26; O -1.16 -0.21 -3.17; O -1.17 1.67 2.82", "formation_energy_eV": {"r²SCAN": 4.54, "HSE06": 4.66, "DD-PBE0": 4.67, "HISS": 4.71, "HSE06, relaxed": 4.65}}, {"charge": "−1", "starting_structures": "25", "it_is": "a nitride ion", "its_anions": [{"atom": "N", "its_metals_(and_how_many_O_each_has)": "Ga at 1.86 Å (3 O), Ga at 1.89 Å (3 O), Zn at 1.96 Å (3 O), In at 2.39 Å (5 O)", "Bader_charge_e": -1.6}], "from_the_chosen_site_Å": 0.4, "film's_change": {"furthest_move": "In by 0.66 Å", "move_over_0.5_Å": "1 In", "bonds_broken": "1 In–O"}, "atoms_within_3.5_Å_xyz": "N 0.00 0.00 0.00; Ga 1.51 -0.77 0.76; Ga -1.27 0.17 1.39; Zn -1.08 -1.14 -1.17; In 1.39 1.92 -0.31; O -2.57 0.92 0.27; O 2.80 0.35 0.05; O 1.21 -0.59 2.59; O -0.24 2.75 -1.35; O -1.71 -1.57 2.02; Ga -1.89 2.41 -0.58; O 2.26 -2.42 0.50; O -1.31 -0.69 -3.05; O -1.36 1.18 2.92; O -0.63 -3.22 -1.18", "its_own_atoms'_wavenumbers_cm⁻¹": [729, 579, 442], "highest_filled_Kohn–Sham_level,_where_it's_over_the_valence_edge_and_lies_at_the_defect,_from_the_conduction_edge_eV": {"HISS": -3.21}, "formation_energy_eV": {"r²SCAN": 3.8, "HSE06": 3.61, "DD-PBE0": 3.2, "HISS": 3.5, "HSE06, relaxed": 3.56}, "of_which_the_images'_correction_in_r²SCAN_eV": 0.14, "to_add_for_a_free_energy_eV": {"against": "1 bar of N₂ and 0.2 bar of O₂", "100 °C": -0.05}}], "between_the_charges'_forms_in_r²SCAN_Å": {"+1 and 0": 1.2, "+1 and −1": 0.7, "0 and −1": 0.6}, "levels_from_the_conduction_edge_eV": {"(+1/−1)": {"r²SCAN": -0.96, "HSE06": -1.17, "DD-PBE0": -1.66, "HISS": -1.61, "HSE06, relaxed": -1.21}, "(+1/0)": {"r²SCAN": -1.17, "HSE06": -1.29, "DD-PBE0": -1.86, "HISS": -2.0, "HSE06, relaxed": -1.32}, "(0/−1)": {"r²SCAN": -0.74, "HSE06": -1.05, "DD-PBE0": -1.47, "HISS": -1.22, "HSE06, relaxed": -1.1}}, "those_levels_over_the_valence_edge_eV": {"(+1/−1)": {"r²SCAN": 0.66, "HSE06": 1.6, "DD-PBE0": 2.24, "HISS": 2.07, "HSE06, relaxed": 1.62}, "(+1/0)": {"r²SCAN": 0.45, "HSE06": 1.48, "DD-PBE0": 2.04, "HISS": 1.68, "HSE06, relaxed": 1.51}, "(0/−1)": {"r²SCAN": 0.88, "HSE06": 1.72, "DD-PBE0": 2.43, "HISS": 2.47, "HSE06, relaxed": 1.74}}, "correlation_energy_U,_the_second_electron's_level_less_the_first's_eV": {"r²SCAN": 0.44, "HSE06": 0.24, "DD-PBE0": 0.39, "HISS": 0.79, "HSE06, relaxed": 0.23}, "stablest_of_these_charges_at_the_conduction_edge,_before_any_hop": {"r²SCAN": "−1", "HSE06": "−1", "DD-PBE0": "−1", "HISS": "−1", "HSE06, relaxed": "−1"}, "those_methods_agree_on_it": true, "formation_energy_of_this_site's_bare_vacancy,_before_any_settling_elsewhere,_by_charge_eV": {"+2": {"r²SCAN": 4.46, "HSE06": 4.87, "DD-PBE0": 5.94, "HISS": 6.16, "HSE06, relaxed": 4.95}, "0": {"r²SCAN": 3.6, "HSE06": 3.48, "DD-PBE0": 3.57, "HISS": 3.84, "HSE06, relaxed": 3.49}}, "energy_of_filling_it_from_½N₂,_with_electrons_at_the_conduction_edge_eV": {"from charge 0 to −1": {"r²SCAN": 0.2, "HSE06": 0.13, "DD-PBE0": -0.37, "HISS": -0.35, "HSE06, relaxed": 0.06}, "from charge +2 to −1": {"r²SCAN": -0.66, "HSE06": -1.26, "DD-PBE0": -2.74, "HISS": -2.66, "HSE06, relaxed": -1.4}}, "note_on_the_runs": "A run of rough relaxations has up to four, with the time of all and the steps of the longest.", "run_times": ["rough r²SCAN relaxations of a search, in our DFT code, 26 runs (168 atoms): 95 to 2,149 s each on 4 vCPUs (AMD EPYC, Intel Xeon).", "relaxations with a learned potential, and not DFT, 2 runs (168 atoms): 5 to 8 s each on one shared H100.", "r²SCAN relaxation and single point, in our DFT code, 3 runs (168 atoms): 231 to 615 s each on 8 vCPUs (Intel Xeon).", "single points in HSE06, DD-PBE0, HISS, with the search for lower states, in our DFT code, 3 runs (168 atoms): 46 to 90 s each on one H100.", "HSE06 relaxation and single point, in our DFT code, 3 runs (168 atoms): 24 to 54 s each on one H100.", "r²SCAN force constants by finite differences, in our DFT code, 2 runs (168 atoms): 399 to 560 s each on 8 vCPUs (Intel Xeon).", "the molecule N₂ in each method, with its modes, in our DFT code (2 atoms): 301 s on 8 vCPUs (Intel Xeon).", "the molecule O₂ in each method, in our DFT code (2 atoms): 68 s on one H200.", "r²SCAN force constants by finite differences, in our DFT code (168 atoms): 12 s on one H200.", "rough r²SCAN relaxations of a search, in our DFT code (168 atoms): 8 s on one H200.", "r²SCAN relaxation and single point, in our DFT code (168 atoms): 15 s on one H200.", "single points in HSE06, DD-PBE0, HISS, with the search for lower states, in our DFT code (168 atoms): 44 s on one H200.", "HSE06 relaxation and single point, in our DFT code (168 atoms): 25 s on one H200.", "single points in r²SCAN, HSE06, DD-PBE0, HISS, with the search for lower states, in our DFT code (168 atoms): 123 s on one H200.", "single points in HSE06, with the search for lower states, in our DFT code (168 atoms): 35 s on one H200."]}